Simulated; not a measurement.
{"formula": "Sr4CaS5", "space_group": "I4/mmm", "property": "band gap under pressure", "method": {"name": "r²SCAN+rVV10, from cells of slightly less and more volume with the shape and atoms relaxed, at 0 K", "program": "dft", "known_error": "In our tests of r²SCAN on nine mostly stiff crystals without moments, the gap's dE/d ln V was on average 1.0 eV from the measured one and its dE/dP 7 meV per GPa, though a soft crystal's error per GPa can be many times that."}, "notes": ["The remaining notes are on the crystal's structure and ground state.", "The gap in r²SCAN+rVV10 is typically 20 to 30% too narrow, by our tests."], "structure": {"cell": {"a": 4.214, "c": 29.733}, "sites": [["Sr", "4e", 0, 0, 0.199], ["Sr", "4e", 0, 0, 0.4017], ["Ca", "2a", 0, 0, 0], ["S", "2b", 0, 0, 0.5], ["S", "4e", 0, 0, 0.0969], ["S", "4e", 0, 0, 0.3004]], "relaxed_in": "r²SCAN+rVV10", "starting_structure": "a calculated one from the Alexandria database"}, "values": {"gap_slope_with_pressure_meV_per_GPa": -38.3, "gap_slope_with_log_volume_eV": 2.13, "least_direct_gap_slope_with_log_volume_eV": 2.07, "hydrostatic_bulk_modulus_GPa": 55.7}, "ground_state": {"method": "r²SCAN+rVV10", "program": "dft", "energy_above_hull_meV_per_atom": 15, "band_gap_eV": 2.81, "magnetic_order": "none"}, "notes_on_the_results": {"notes": ["With 2% less and more volume (steps of 0.02 in ln V), and the shape and atoms relaxed, the pressure changes by +1.16 and −1.07 GPa, which is a bulk modulus of 55.7 GPa. Each 1% of volume changes a by 0.33% and c by 0.33%.", "The r²SCAN+rVV10 gap changes by −44 meV when squeezed and by +41 meV when stretched, so dE/d ln V is 2.13 eV and dE/dP is −38.3 meV per GPa.", "The least direct gap changes by −43 meV when squeezed and by +40 meV when stretched, so its dE/d ln V is 2.07 eV and its dE/dP is −37.1 meV per GPa."]}, "run_times": {"this_property": ["r²SCAN+rVV10 relaxation in a fixed cell, 5 runs (10 atoms, 243 k-points): from 6 s (1 step) to 12 s (3 steps) on 16 vCPUs (AMD EPYC), summing to 43 s.", "r²SCAN+rVV10 single point with band energies, 3 runs (10 atoms, 49 k-points, bands at 35 k-points): 15 to 18 s each on 4 vCPUs (AMD EPYC), summing to 50 s.", "Together these used 15 vCPU-minutes."]}}